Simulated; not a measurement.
{"material": "amorphous SiO₂/largely crystalline HfO₂ with an oxide layer of 75% Y and 25% B", "family": "dipole layers between amorphous silica and largely crystalline hafnia", "design": {"dopant": "Y", "codopant": "B", "share": 25}, "added_cations_1e14_per_cm2": {"B": 1.81, "Y": 5.44}, "method": "Learned potentials made this structure. NEP89 quenched the two films, and PET-MAD relaxed them, and then, with every mass set to 25 u, melted the middle of the stack at 5000 K, held it at 3200 K for 4.5 ps, cooled it to 1400 K in 9 ps and then to 100 K, and relaxed it. r²SCAN at 500 eV (PAW, Γ point, dipole correction) then relaxed it for up to 12 steps, towards 0.12 eV/Å. Atoms tagged 0 stayed where the potentials put them, and those tagged 2 moved as one body. The undoped stacks' and crystalline oxides' values were calculated beforehand in the DFT code, with the same PAW files. A threshold shift is the vacuum step of a blank, which is the same stack with a layer of HfO₂, less this stack's.", "check_against_measurements": "This method missed its check: for six elements, differences between mean shifts were 0.32 V off, where 0.25 was allowed and predicting no change gives 0.44. That supports a large change's direction, and not its size. The other quantities are unchecked. No measured shift was compared for B. Measured with Y alone, in other stacks: −0.14 V for 0.1 nm of its oxide, and −0.22 V for 0.7 nm (Zheng et al., IEEE Transactions on Electron Devices, 2022).", "limits": "There is no silicon channel, gate metal or fixed charge, and the layer was put at the interface by hand. The potentials have no explicit long-range electrostatics. PET-MAD's energies favour large dipoles more than r²SCAN's do, so it probably exaggerates differences between layers. The slab's free faces can set its gap. The melt's height is fixed by an assumed volume for each oxide, which the added thickness mostly repeats.", "note": "This is one small glass. Its step scatters from glass to glass by 0.6 to 1.2 V, depending on the layer, so only the mean of many is a prediction. A state's shares are as the DFT code divides it among the atoms, and another division would give other shares.", "zero_of_the_shifts": "The blank only adds HfO₂ to HfO₂, which should shift nothing, yet its vacuum step lies 0.26 ± 0.05 V from that of the stack with no layer, for an unknown cause. So the zero of these shifts is unsure by about that much, and those from the blank were mostly more negative than the measured ones.", "threshold_shift_of_all_cells_V": {"mean": -0.289, "standard_error": 0.069, "cells": 127, "mean_from_the_stack_with_no_layer": -0.021}, "r2SCAN": {"vacuum_step_hafnia_less_silica_eV": -0.583, "slab_gap_eV": 3.999, "highest_filled_state_shares": {"O": 0.96, "Si": 0.0, "Hf": 0.04, "B": 0.0, "Y": 0.0}, "lowest_empty_state_shares": {"O": 0.45, "Si": 0.01, "Hf": 0.47, "B": 0.0, "Y": 0.06}, "threshold_shift_V": -0.832, "largest_force_left_eV_per_angstrom": 0.081, "dopants": {"B": {"effective_coordination_number": 2.94, "oxygen_bond_angstrom": 1.376, "share_of_its_oxygens_on_Si": 0.0, "share_of_its_oxygens_on_Hf": 1.0}, "Y": {"effective_coordination_number": 5.37, "oxygen_bond_angstrom": 2.289, "share_of_its_oxygens_on_Si": 0.35, "share_of_its_oxygens_on_Hf": 0.73}}, "Si_O_Si_bridges": 44, "oxygens_on_one_Si": 8, "O_O_bonds": 0}, "structure_from_the_learned_potentials": {"cell_angstrom": [10.5, 10.5, 29.0], "elements": "O O O O O Si Si O Si Si Si O Si Si O O O Si O Si Si O O Si Si Si O O O O O Si O O O O O O O O Si O O O Si O O O O O O O O Si O O O Si Si O Si Si Si O Si O Si O O O O O Hf O O O Hf O Hf O O O O O O O Hf O O O Hf Hf O O O O Hf O O O O O O Hf Hf O Hf O Hf O O Hf O O Hf Hf O O Hf O Hf O Hf O Hf O Hf O O Hf O Hf O O Hf O O O O O O O Hf Hf B Y O Y O O O O Y O O B O Y O O O Y Y O", "tags": "10101100000011110010110100110001001100111010000101011100101101001011011021122222121211221221222121211111111222211122211221121112221212122121121111111111111111111111", "positions_angstrom": [[9.518, 7.397, 10.479], [6.463, 9.793, 5.279], [8.172, 5.888, 12.305], [7.145, 3.904, 5.66], [5.693, 4.913, 12.281], [9.265, 0.814, 9.002], [5.062, 9.721, 6.117], [4.737, 3.018, 6.203], [2.286, 0.317, 6.197], [1.471, 7.931, 7.466], [6.609, 5.971, 8.552], [3.157, 4.156, 7.933], [1.689, 4.978, 11.987], [9.474, 5.984, 11.269], [1.151, 8.168, 9.077], [2.804, 5.567, 13.023], [5.326, 6.929, 8.178], [5.747, 4.28, 6.395], [0.69, 9.046, 11.62], [3.699, 2.698, 7.393], [0.058, 8.64, 10.192], [4.974, 2.51, 11.137], [3.79, 0.089, 5.561], [5.569, 3.244, 12.472], [8.681, 3.822, 6.228], [6.807, 9.943, 8.546], [9.744, 9.955, 9.722], [3.364, 8.282, 11.568], [4.597, 8.189, 6.008], [6.177, 4.528, 7.946], [0.676, 4.201, 8.572], [3.901, 1.889, 10.075], [8.748, 3.639, 7.848], [8.982, 10.395, 5.34], [0.314, 5.847, 12.158], [6.769, 5.949, 10.13], [1.889, 9.407, 6.908], [8.011, 6.479, 7.832], [9.734, 2.181, 9.763], [7.634, 0.808, 8.923], [2.15, 4.097, 9.231], [4.516, 2.015, 8.612], [4.36, 2.965, 13.564], [9.978, 0.842, 7.556], [9.97, 1.032, 5.94], [5.452, 10.163, 7.656], [8.366, 7.775, 5.517], [2.49, 2.694, 10.0], [2.732, 6.909, 7.214], [1.471, 8.68, 14.14], [0.962, 0.732, 5.333], [0.013, 0.44, 13.389], [3.522, 0.32, 10.255], [1.074, 9.765, 13.019], [9.45, 2.54, 5.581], [2.49, 1.681, 7.07], [6.175, 7.628, 12.096], [7.912, 9.303, 5.858], [6.456, 9.227, 11.64], [6.502, 9.218, 9.984], [9.066, 6.73, 6.572], [6.64, 6.116, 11.714], [4.341, 6.862, 6.868], [4.889, 5.607, 5.963], [3.604, 9.834, 11.519], [9.337, 5.275, 5.89], [9.733, 3.678, 9.12], [7.659, 9.922, 12.402], [0.046, 7.358, 6.902], [2.234, 5.17, 10.451], [9.298, 4.726, 10.27], [7.828, 9.237, 7.492], [9.623, 9.422, 22.181], [0.109, 9.371, 17.029], [1.326, 3.455, 12.387], [0.236, 0.673, 21.901], [6.954, 7.672, 23.272], [5.803, 2.422, 23.711], [4.364, 2.42, 22.191], [2.995, 9.414, 23.654], [6.103, 7.296, 17.402], [0.551, 5.923, 23.717], [6.537, 2.432, 20.127], [5.804, 5.926, 23.711], [8.043, 9.257, 15.51], [0.488, 6.72, 16.752], [6.955, 4.173, 23.277], [2.994, 5.917, 23.665], [4.455, 9.462, 20.136], [0.236, 4.171, 21.904], [9.62, 2.423, 22.184], [0.034, 0.212, 18.52], [2.958, 0.671, 21.706], [5.483, 4.17, 21.895], [2.995, 2.413, 23.67], [7.038, 9.138, 19.45], [9.622, 5.923, 22.18], [5.869, 0.813, 18.233], [0.551, 2.42, 23.721], [3.524, 6.371, 15.6], [5.775, 4.15, 18.128], [9.37, 2.674, 14.395], [8.47, 4.537, 18.995], [4.968, 5.697, 17.058], [9.24, 8.033, 16.509], [5.119, 10.103, 12.138], [9.203, 3.028, 17.949], [5.485, 7.669, 21.886], [4.366, 5.919, 22.19], [2.961, 7.658, 21.705], [8.242, 2.426, 23.649], [5.192, 7.81, 19.241], [3.012, 2.124, 18.718], [8.682, 7.787, 18.369], [1.703, 7.668, 23.29], [1.702, 4.168, 23.297], [8.211, 4.172, 21.692], [9.416, 2.012, 19.867], [3.758, 0.295, 18.775], [8.211, 0.677, 21.692], [6.952, 0.673, 23.274], [5.74, 4.929, 15.244], [2.348, 2.38, 16.811], [8.242, 9.423, 23.642], [6.768, 4.377, 19.914], [5.591, 6.022, 20.091], [5.708, 2.378, 16.958], [2.959, 4.16, 21.713], [0.552, 9.42, 23.718], [4.368, 9.419, 22.183], [2.576, 0.035, 12.662], [1.704, 0.668, 23.292], [1.908, 9.932, 18.732], [0.239, 7.673, 21.896], [3.586, 4.535, 14.656], [5.803, 9.422, 23.704], [8.243, 5.926, 23.644], [3.938, 1.048, 16.63], [8.213, 7.67, 21.689], [9.324, 9.544, 19.885], [3.647, 6.678, 18.343], [5.481, 0.672, 21.889], [7.564, 0.813, 19.676], [0.738, 2.374, 13.942], [8.339, 8.716, 19.283], [7.822, 4.282, 14.754], [0.488, 1.911, 17.543], [2.236, 8.07, 17.331], [10.332, 4.382, 16.931], [1.997, 1.258, 15.079], [6.179, 1.085, 15.323], [8.567, 0.835, 17.913], [4.056, 0.716, 14.389], [7.644, 3.06, 16.596], [4.544, 9.161, 14.804], [10.177, 5.63, 16.487], [3.964, 3.645, 16.506], [8.111, 0.714, 14.049], [6.964, 2.757, 13.1], [4.206, 9.088, 17.676], [9.024, 6.028, 15.75], [5.973, 9.504, 16.407], [3.363, 7.701, 13.694], [1.806, 3.746, 15.14]]}, "structure_after_r2SCAN": {"cell_angstrom": [10.5, 10.5, 29.0], "elements": "O O O O O Si Si O Si Si Si O Si Si O O O Si O Si Si O O Si Si Si O O O O O Si O O O O O O O O Si O O O Si O O O O O O O O Si O O O Si Si O Si Si Si O Si O Si O O O O O Hf O O O Hf O Hf O O O O O O O Hf O O O Hf Hf O O O O Hf O O O O O O Hf Hf O Hf O Hf O O Hf O O Hf Hf O O Hf O Hf O Hf O Hf O Hf O O Hf O Hf O O Hf O O O O O O O Hf Hf B Y O Y O O O O Y O O B O Y O O O Y Y O", "tags": "10101100000011110010110100110001001100111010000101011100101101001011011021122222121211221221222121211111111222211122211221121112221212122121121111111111111111111111", "positions_angstrom": [[9.514, 7.385, 10.462], [6.463, 9.793, 5.279], [8.185, 5.88, 12.295], [7.145, 3.904, 5.66], [5.7, 4.884, 12.229], [9.273, 0.804, 9.009], [5.062, 9.721, 6.117], [4.737, 3.018, 6.203], [2.286, 0.317, 6.197], [1.471, 7.931, 7.466], [6.609, 5.971, 8.552], [3.157, 4.156, 7.933], [1.707, 4.972, 11.948], [9.486, 5.975, 11.258], [1.152, 8.164, 9.067], [2.846, 5.537, 12.958], [5.326, 6.929, 8.178], [5.747, 4.28, 6.395], [0.722, 8.98, 11.607], [3.699, 2.698, 7.393], [0.063, 8.621, 10.187], [5.001, 2.475, 11.1], [3.79, 0.089, 5.561], [5.628, 3.21, 12.42], [8.681, 3.822, 6.228], [6.807, 9.943, 8.546], [9.761, 9.949, 9.728], [3.406, 8.244, 11.444], [4.597, 8.189, 6.008], [6.177, 4.528, 7.946], [0.676, 4.201, 8.572], [3.897, 1.879, 10.065], [8.748, 3.639, 7.848], [8.982, 10.395, 5.34], [0.332, 5.839, 12.136], [6.795, 5.952, 10.121], [1.889, 9.407, 6.908], [8.011, 6.479, 7.832], [9.74, 2.174, 9.761], [7.639, 0.799, 8.934], [2.152, 4.093, 9.224], [4.516, 2.015, 8.612], [4.441, 2.906, 13.519], [9.978, 0.842, 7.556], [9.97, 1.032, 5.94], [5.452, 10.163, 7.656], [8.366, 7.775, 5.517], [2.491, 2.689, 9.985], [2.732, 6.909, 7.214], [1.599, 8.597, 14.09], [0.962, 0.732, 5.333], [0.095, 0.363, 13.364], [3.519, 0.309, 10.201], [1.156, 9.692, 12.996], [9.45, 2.54, 5.581], [2.49, 1.681, 7.07], [6.168, 7.6, 12.092], [7.912, 9.303, 5.858], [6.476, 9.193, 11.607], [6.515, 9.173, 9.955], [9.066, 6.73, 6.572], [6.654, 6.095, 11.702], [4.341, 6.862, 6.868], [4.889, 5.607, 5.963], [3.63, 9.794, 11.433], [9.337, 5.275, 5.89], [9.736, 3.67, 9.119], [7.691, 9.869, 12.353], [0.046, 7.358, 6.902], [2.247, 5.188, 10.414], [9.296, 4.712, 10.268], [7.828, 9.237, 7.492], [9.768, 9.349, 21.994], [0.241, 9.284, 16.874], [1.346, 3.442, 12.305], [0.38, 0.599, 21.714], [7.099, 7.599, 23.085], [5.948, 2.349, 23.524], [4.508, 2.347, 22.005], [3.14, 9.341, 23.467], [6.232, 7.225, 17.255], [0.696, 5.85, 23.53], [6.7, 2.354, 19.933], [5.948, 5.852, 23.524], [8.184, 9.182, 15.368], [0.645, 6.623, 16.581], [7.1, 4.1, 23.09], [3.138, 5.844, 23.478], [4.608, 9.409, 19.965], [0.381, 4.098, 21.718], [9.765, 2.35, 21.997], [0.175, 0.131, 18.365], [3.103, 0.598, 21.519], [5.628, 4.097, 21.708], [3.139, 2.34, 23.483], [7.176, 9.05, 19.258], [9.766, 5.85, 21.993], [5.998, 0.728, 18.079], [0.696, 2.347, 23.534], [3.629, 6.345, 15.495], [5.905, 4.064, 17.983], [9.469, 2.609, 14.313], [8.6, 4.435, 18.814], [5.089, 5.63, 16.962], [9.4, 7.947, 16.33], [5.138, 10.076, 12.067], [9.324, 2.928, 17.774], [5.63, 7.596, 21.699], [4.511, 5.845, 22.004], [3.106, 7.585, 21.518], [8.387, 2.353, 23.462], [5.329, 7.75, 19.095], [3.166, 2.078, 18.602], [8.822, 7.698, 18.183], [1.848, 7.595, 23.104], [1.846, 4.094, 23.11], [8.356, 4.099, 21.505], [9.564, 1.899, 19.677], [3.87, 0.226, 18.629], [8.356, 0.603, 21.505], [7.097, 0.6, 23.088], [5.839, 4.906, 15.118], [2.458, 2.343, 16.706], [8.387, 9.35, 23.455], [6.915, 4.298, 19.76], [5.739, 5.947, 19.893], [5.807, 2.305, 16.845], [3.103, 4.087, 21.526], [0.697, 9.347, 23.531], [4.513, 9.346, 21.996], [2.629, -0.026, 12.601], [1.848, 0.595, 23.106], [2.044, 9.859, 18.552], [0.384, 7.6, 21.71], [3.671, 4.507, 14.573], [5.948, 9.349, 23.518], [8.388, 5.853, 23.457], [4.042, 1.007, 16.516], [8.358, 7.597, 21.502], [9.457, 9.452, 19.704], [3.77, 6.62, 18.207], [5.626, 0.599, 21.703], [7.695, 0.712, 19.505], [0.829, 2.322, 13.863], [8.478, 8.621, 19.101], [7.918, 4.224, 14.648], [0.612, 1.823, 17.389], [2.399, 7.989, 17.108], [10.466, 4.292, 16.783], [2.102, 1.208, 14.981], [6.277, 0.985, 15.197], [8.693, 0.743, 17.729], [4.16, 0.65, 14.304], [7.735, 2.965, 16.447], [4.655, 9.092, 14.706], [10.328, 5.539, 16.325], [4.063, 3.618, 16.4], [8.218, 0.657, 13.998], [7.043, 2.74, 12.996], [4.346, 9.027, 17.524], [9.179, 5.937, 15.578], [6.127, 9.425, 16.295], [3.511, 7.65, 13.579], [1.9, 3.693, 15.028]]}, "run_times": ["melt and quench of 2 cells with the learned potential PET-MAD, 64 runs (164 atoms): 1,966 to 5,581 s each on 4 vCPUs (AMD EPYC, Intel Xeon).", "r²SCAN relaxation, 127 runs (164 atoms): 121 to 955 s each on 16 vCPUs (AMD EPYC, Intel Xeon).", "HSE06 single point, 4 runs (164 atoms): 541 to 671 s each on 16 vCPUs (AMD EPYC)."]}